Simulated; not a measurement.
{"formula": "CaBi4O9", "space_group": "P2/c", "property": "point defect", "of": {"defect": "Bi vacancy", "site_is_one_of": [["Bi", "4g", 0.202, 0.2992, 0.0497], ["Bi", "4g", 0.3882, 0.2491, 0.8541]]}, "method": {"name": "r²SCAN supercell at one k-point, searched from several starting structures in PBEsol, corrected for its size, and set against HSE06's band edges", "program": "VASP 6.6.1, with our DFT code for the band edges and the permittivity, and pydefect 0.10.1 for the correction", "known_error": "This sort of defect wasn't checked systematically, but donors' levels deeper than 0.1 eV were 0.4 eV from measured ones on average, and anion vacancies' 0.6 eV; formation energies were 0.5 eV off for Schottky and Frenkel pairs, nearly all in halides, and a like calculation of neutral oxygen vacancies was 0.8 eV off."}, "notes": ["Charges from +3 to −3 were calculated, in a supercell of 56 atoms whose images lie 10.0 Å apart. There, at one mean-value k-point, away from Γ, VASP relaxed 23 defect structures with PBEsol, and then, with r²SCAN, the best at each charge that the defect held. A relaxation stops, often at its first step in the second functional, once it is predicted to gain under 4 meV more in the first or 8 meV in the second, and that gain is counted. One that runs out of steps may have up to 50 meV left. The size correction (after Kumagai and Oba) uses a static permittivity of 21 to 30 by axis.", "The band edges are HSE06's, by our DFT code, 2.2 eV apart. Aligned by the mean electrostatic potential, HSE06's valence-band top lies 0.52 eV below r²SCAN's, and its conduction-band bottom 0.26 eV above r²SCAN's, whose gap is 1.41 eV with the supercell's settings. These values leave out spin–orbit coupling, which narrows the ground state's gap by 0.05 eV. Unless it is said below, a deep level stays put while those edges move, so its depth changes by that edge's shift.", "The remaining notes are on the crystal's structure and ground state.", "The gap in r²SCAN is typically 20 to 30% too narrow, by our tests."], "caution": "Some of these results are doubtful; see the notes after them.", "values": {"stable_charges": null, "transition_levels": null, "formation_energy_with_fermi_level_at_valence_band_top_eV": null, "formation_energy_with_fermi_level_in_mid_gap_eV": null}, "structure": {"cell": {"a": 8.248, "b": 5.712, "c": 11.406, "beta": 129.98}, "sites": [["Ca", "2e", 0, 0.2399, 0.25], ["Bi", "4g", 0.202, 0.2992, 0.0497], ["Bi", "4g", 0.3882, 0.2491, 0.8541], ["O", "2f", 0.5, 0.4274, 0.25], ["O", "4g", 0.1062, 0.4219, 0.6372], ["O", "4g", 0.1792, 0.0747, 0.1744], ["O", "4g", 0.2694, 0.047, 0.9523], ["O", "4g", 0.2896, 0.4846, 0.4449]], "relaxed_in": "r²SCAN", "starting_structure": "a calculated one from the Materials Project"}, "ground_state": {"method": "r²SCAN", "program": "our DFT code", "energy_above_hull_meV_per_atom": 26, "magnetic_order": "none"}, "notes_on_the_results": {"notes": ["The defect's levels aren't settled, since at a charge of +3, +2 and +1 the whole cell rearranged. Started from the same rearrangement, the perfect supercell gains nothing that matters in PBEsol, so the rearrangement is the defect's own, and reaches too far for this cell.", "The study goes on without counting those runs of the defect, so none of the numbers below is settled. That leaves no calculated state at a charge of +2 and +1, though one there may be stable. It may lie far lower, so any formation energy below may be far too high, and any charge beyond those that were calculated is a guess. As the Fermi level rises through the gap, the defect's charge goes from +3 to −1, then −3. (+3/−1) isn't settled: at a charge of +2, a state that holds its electron may be missing. The charge of +3 may not be stable at all, since the state at a charge of 0 may lie lower. The charge of −1 may not be stable at all, since the state at a charge of +1 may lie lower. (−1/−3) isn't settled: at a charge of −2, its hole might trap itself in so polar a crystal, and no distortion that would trap it was calculated. Whatever that state's energy, the charges −1 and −3 cross 1.07 eV above the valence-band top and 1.13 eV below the conduction-band bottom. The charge of −1 may not be stable at all, since the state at a charge of −2 may lie lower.", "At a charge of +3, its 6 nearest O (at first 2.23 to 2.66 Å away) move by up to 0.5 Å outwards and 0.1 Å inwards, and one Bi and one O have formed a bond of 2.40 Å. At a charge of −1, its 6 nearest O (at first 2.23 to 2.66 Å away) move by up to 0.7 Å outwards, and 4 atoms have between them formed 2 Bi–O bonds of 2.45 to 2.55 Å. At a charge of −3, its 6 nearest O (at first 2.23 to 2.66 Å away) move by up to 0.3 Å outwards.", "Formation energy, not settled: 3.11 eV with the Fermi level in mid-gap (1.56 eV at the valence-band top and −0.18 eV at the conduction-band bottom), with a chemical potential, counted from the element at 0 K, of −3.22 eV for Bi, in equilibrium with solid Bi₄O₇ from the Materials Project and solid BiO₂ from the Materials Project. By these energies the crystal can't form from O₂ at 1000 K and 1 bar (−1.10 eV for O), so, of the growths that its competing phases allow, the one that needs the least of that gas is taken, whether or not it is the best. Where the energy is below zero, the defect would form until it had moved the Fermi level. These energies put the crystal 26 meV per atom above its competing phases of other formulas, which is within the functional's error, so it is taken as level with them, which narrows the chemical potentials' range or fixes them.", "At a charge of +3, +2 and +1 at least one starting structure didn't settle, or rearranged the whole cell, and is left out. It didn't settle on every site, so a lower one may have been missed.", "These further numbers aren't settled. A state at a charge of −2 isn't counted, since a carrier might trap itself more deeply. States at a charge of +3 and +1 aren't counted, since the whole cell rearranged. If they are counted, then by r²SCAN's own states, at +3, +1, −1, −2 and −3, the metastable (−2/−3) lies 0.51 eV above the valence-band top, (+3/+1) lies 0.55 eV above the valence-band top, (+1/−1) lies 0.80 eV above the valence-band top and the uncounted state at a charge of +3 misses being stable by 0.78 eV. A carrier in a wide orbital is counted from its band edge there, and moves with it from r²SCAN to HSE06. The energy of a hole in a wide orbital depends on the cell. At its one k-point, the perfect crystal's highest filled level lies 0.07 eV below the valence-band top. At a charge of 0 the search for a trapped hole found one that is bound by 0.35 eV, but only 16% of it lies on its leading atom. The distortion that traps the hole costs 0.49 eV, so that its light would peak at 1.36 eV. With a calculated band mass of 1 free-electron masses, a hydrogen-like model would bind the electron at a charge of +2 by roughly 0.2 eV."]}, "run_times": {"this_property": ["Our DFT code, r²SCAN single point (28 atoms, 24 k-points): 11 s on 4 vCPUs (Intel Xeon 6975P-C).", "Our DFT code, HSE06 single point with band energies (28 atoms, 48 k-points, bands at 2 k-points): 2.9 min on 32 vCPUs (AMD EPYC).", "Our DFT code, r²SCAN single point with band energies (28 atoms, 48 k-points, bands at 4 k-points): 22 s on 4 vCPUs (AMD EPYC 9R14).", "Our DFT code, r²SCAN DFPT Γ-point phonons, permittivity and Born charges with their ground state (28 atoms, 48 k-points, further k-points of its own for the field's response): 8 s on one H100 GPU.", "pydefect, finite-size charge corrections, 35 runs: 2 to 3 s each on 4 vCPUs, summing to 85 s.", "Its runs, timed or not, include those on the perfect crystal, and any on an element, but not those behind its hull of competing phases."]}}